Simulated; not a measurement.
{"material": "amorphous Sc₀.₆Sn₀.₄O₁.₇ on GaAs", "family": "amorphous insulators on silicon, germanium and other cubic channels", "design": {"channel": "GaAs", "host": "Sc", "guest": "Sn", "share": 0.4, "nitrogen": 0}, "what": "one periodic stack of amorphous Sc₀.₆Sn₀.₄O₁.₇ and GaAs(001), with two interfaces", "formula": "Ga48Sc30Sn20As40O97", "method": "A stack is periodic, with two abrupt interfaces on GaAs(001), and has no native oxide, interlayer, hydrogen or fixed charge. Both of the channel's faces end in Ga. The insulator has just enough extra anions to take the electrons of the faces' cut bonds. The insulator was melted and quenched between the faces by the learned potential PET-MAD, with every mass set to 25 u, under restraints that keep the channel whole, its back bonds free of anions, the anions apart and the film unpolarised. Then r²SCAN relaxed it for up to about eight steps at one k-point, with the channel's inner planes held, and lined up the two sides by the potentials at their atoms. The insulator's edges are medians over 6 cells of the glass alone, which PET-MAD quenched and r²SCAN relaxed. They are from PBE0 with 1/ε∞ of exact exchange, in one snapshot of PET-MAD's zero-point and 300 K vibrations. The channel's edges are HSE06's at r²SCAN's lattice, with the valence edge raised as spin–orbit coupling raises r²SCAN's. The code is our DFT code, but for the channel's lattice and spin–orbit shift and the glass's ε∞, which are VASP's.", "check_against_measurements": {"summary": "This method failed its check, against internal photoemission from one group on 12 channels and photoemission from seven groups on silicon. Between channels, a change in the insulator's conduction edge over the channel's valence edge was 0.68 eV off (root mean square), where 0.5 was allowed and predicting no change gives 0.70. A change of insulator was 0.69 eV off for electrons, against 0.64, and 0.87 for holes, against 0.92. Without silica, both were about twice as far off as predicting no change. Against internal photoemission, the conduction edges of insulators other than silica lay 0.5 eV too low on silicon, on average, and 0.5 eV too high on germanium. Barriers for holes were 0.7 eV too high on average, and Al₂O₃'s and HfO₂'s on silicon 0.9 to 2.3 eV too high. Nine of the alloy channels weren't compared, SiGe among them. The channel's gap, which the barrier for electrons subtracts, is unchecked, as are the density, the permittivity and the bonds.", "properties": {}}, "caveats": ["The potential feels no long-range field, and it sets where the ions near the interface end up, and so the interface's dipole. Melting eight pairs again in r²SCAN moved their mean barriers by up to 0.7 eV, and the standard errors leave that out.", "A stack has a gap if r²SCAN gives it over 0.3 eV at its one k-point. The others are averaged in, and the mean is unsound if they are the majority.", "By our own rule, a cell is partly crystallised if its cations' strongest Bragg peak is over half a perfect crystal's. Glassy ones have 0.15 to 0.4 of it, and some lie between.", "The hybrid's gaps of these glasses can miss those of real films by about 2 eV either way. Silica's is 9.9 eV against a measured 8.9 (Afanas'ev and Stesmans, 2000)."], "this_stack": {"electron_barrier_ev": null, "hole_barrier_ev": null, "r2scan_gap_at_one_k_point_ev": 0.287}, "mean_of_all_stacks": {"electron_barrier_ev": null, "hole_barrier_ev": null, "percent_with_a_gap": 30.0}, "partly_crystallised": false, "strongest_bragg_peak_of_the_cations": 0.228, "mean_atom_of_the_channel_faces": {"bonds_to_insulator_anions": 2.062, "bonds_to_insulator_cations": 0.188, "bonds_along_the_face": 0.0, "share_with_under_four_bonds": 0.0}, "largest_force_left_ev_angstrom": 0.061, "quench_ps": 13.8, "structure_from_learned_potential": {"lattice_angstrom": [[11.336, 0.0, 0.0], [0.0, 11.336, 0.0], [0.0, 0.0, 32.096]], "sites_fractional": [["Ga", 0.0211, 0.0205, 0.4586], ["Ga", 0.2416, 0.2387, 0.4418], ["Ga", 0.0025, 0.5352, 0.4405], ["Ga", 0.2445, 0.7419, 0.4461], ["Ga", 0.5175, 0.0363, 0.4497], ["Ga", 0.742, 0.2237, 0.4407], ["Ga", 0.5445, 0.5182, 0.4422], ["Ga", 0.745, 0.7415, 0.4339], ["As", 0.1194, 0.3804, 0.4027], ["As", 0.3824, 0.1312, 0.3969], ["As", 0.1322, 0.8839, 0.401], ["As", 0.38, 0.6189, 0.4014], ["As", 0.6295, 0.3665, 0.397], ["As", 0.8869, 0.1136, 0.4002], ["As", 0.6124, 0.8802, 0.4005], ["As", 0.8786, 0.6319, 0.389], ["Ga", 0.9978, 0.2493, 0.3557], ["Ga", 0.2548, 0.0006, 0.3551], ["Ga", 0.0134, 0.7617, 0.353], ["Ga", 0.252, 0.4981, 0.3558], ["Ga", 0.5, 0.2524, 0.3523], ["Ga", 0.7501, 0.997, 0.356], ["Ga", 0.4971, 0.7504, 0.355], ["Ga", 0.7501, 0.4969, 0.3523], ["As", 0.125, 0.125, 0.3091], ["As", 0.375, 0.375, 0.3091], ["As", 0.125, 0.625, 0.3091], ["As", 0.375, 0.875, 0.3091], ["As", 0.625, 0.125, 0.3091], ["As", 0.875, 0.375, 0.3091], ["As", 0.625, 0.625, 0.3091], ["As", 0.875, 0.875, 0.3091], ["Ga", 0.0, 0.0, 0.2649], ["Ga", 0.25, 0.25, 0.2649], ["Ga", 0.0, 0.5, 0.2649], ["Ga", 0.25, 0.75, 0.2649], ["Ga", 0.5, 0.0, 0.2649], ["Ga", 0.75, 0.25, 0.2649], ["Ga", 0.5, 0.5, 0.2649], ["Ga", 0.75, 0.75, 0.2649], ["As", 0.125, 0.375, 0.2208], ["As", 0.375, 0.125, 0.2208], ["As", 0.125, 0.875, 0.2208], ["As", 0.375, 0.625, 0.2208], ["As", 0.625, 0.375, 0.2208], ["As", 0.875, 0.125, 0.2208], ["As", 0.625, 0.875, 0.2208], ["As", 0.875, 0.625, 0.2208], ["Ga", 0.0, 0.25, 0.1766], ["Ga", 0.25, 0.0, 0.1766], ["Ga", 0.0, 0.75, 0.1766], ["Ga", 0.25, 0.5, 0.1766], ["Ga", 0.5, 0.25, 0.1766], ["Ga", 0.75, 0.0, 0.1766], ["Ga", 0.5, 0.75, 0.1766], ["Ga", 0.75, 0.5, 0.1766], ["As", 0.125, 0.125, 0.1325], ["As", 0.375, 0.375, 0.1325], ["As", 0.125, 0.625, 0.1325], ["As", 0.375, 0.875, 0.1325], ["As", 0.625, 0.125, 0.1325], ["As", 0.875, 0.375, 0.1325], ["As", 0.625, 0.625, 0.1325], ["As", 0.875, 0.875, 0.1325], ["Ga", 0.9939, 0.0057, 0.0862], ["Ga", 0.2407, 0.2614, 0.0899], ["Ga", 0.9984, 0.5021, 0.0863], ["Ga", 0.2462, 0.7544, 0.0867], ["Ga", 0.4983, 0.0036, 0.0865], ["Ga", 0.7523, 0.2505, 0.0864], ["Ga", 0.4941, 0.5077, 0.0865], ["Ga", 0.7434, 0.7577, 0.0871], ["As", 0.122, 0.3777, 0.04], ["As", 0.3683, 0.1415, 0.0492], ["As", 0.1139, 0.8759, 0.0432], ["As", 0.3738, 0.6406, 0.0402], ["As", 0.623, 0.3775, 0.0449], ["As", 0.8774, 0.1351, 0.0372], ["As", 0.6255, 0.8851, 0.0394], ["As", 0.8709, 0.6324, 0.0433], ["Ga", 0.0293, 0.2335, 0.9892], ["Ga", 0.2366, 0.0213, 0.0082], ["Ga", 0.9663, 0.7767, 0.9968], ["Ga", 0.2598, 0.4989, 0.9988], ["Ga", 0.4714, 0.2782, 0.0038], ["Ga", 0.7583, 0.0034, 0.9919], ["Ga", 0.5179, 0.7487, 0.9926], ["Ga", 0.7329, 0.5159, 0.0025], ["O", 0.9565, 0.052, 0.7111], ["O", 0.467, 0.279, 0.8674], ["O", 0.1273, 0.8842, 0.6935], ["Sn", 0.4867, 0.4504, 0.7635], ["O", 0.0473, 0.798, 0.8673], ["Sc", 0.1301, 0.6958, 0.638], ["O", 0.2623, 0.6725, 0.8606], ["Sc", 0.8632, 0.2433, 0.5317], ["O", 0.4231, 0.8894, 0.6059], ["O", 0.6605, 0.0997, 0.4679], ["Sc", 0.4023, 0.3681, 0.9202], ["O", 0.9676, 0.5623, 0.6188], ["Sc", 0.1059, 0.4232, 0.7424], ["O", 0.7582, 0.1131, 0.5597], ["O", 0.0307, 0.5317, 0.8848], ["O", 0.8019, 0.3322, 0.479], ["O", 0.6302, 0.6314, 0.9788], ["Sc", 0.4375, 0.859, 0.5338], ["O", 0.1506, 0.2052, 0.8515], ["O", 0.3689, 0.9586, 0.9852], ["O", 0.0314, 0.0236, 0.8018], ["O", 0.4799, 0.7789, 0.9373], ["O", 0.879, 0.9047, 0.9719], ["O", 0.1967, 0.5299, 0.9462], ["Sn", 0.1677, 0.1168, 0.9077], ["Sn", 0.6671, 0.5925, 0.9178], ["Sc", 0.2596, 0.2189, 0.6836], ["Sc", 0.4649, 0.7247, 0.7792], ["Sc", 0.9353, 0.2583, 0.7], ["Sc", 0.2056, 0.739, 0.7259], ["O", 0.2404, 0.2727, 0.9276], ["Sn", 0.7808, 0.0399, 0.7421], ["Sn", 0.3147, 0.4853, 0.6547], ["Sn", 0.2816, 0.1102, 0.5186], ["O", 0.5987, 0.0948, 0.7515], ["Sn", 0.3481, 0.8888, 0.9303], ["O", 0.5404, 0.4868, 0.4996], ["Sc", 0.1005, 0.505, 0.5614], ["Sc", 0.3198, 0.2543, 0.8312], ["O", 0.3273, 0.387, 0.7859], ["O", 0.4115, 0.0017, 0.4905], ["O", 0.2704, 0.4186, 0.8673], ["O", 0.3092, 0.6403, 0.7661], ["O", 0.1109, 0.8237, 0.7719], ["O", 0.6051, 0.2019, 0.6339], ["O", 0.8478, 0.9099, 0.86], ["Sn", 0.6768, 0.8737, 0.8601], ["O", 0.1342, 0.1094, 0.9735], ["O", 0.4734, 0.5486, 0.8174], ["O", 0.7761, 0.5938, 0.5601], ["Sc", 0.9815, 0.1969, 0.8133], ["Sn", 0.0984, 0.9902, 0.7445], ["O", 0.9685, 0.0614, 0.606], ["Sc", 0.0583, 0.2127, 0.6095], ["Sn", 0.7345, 0.4947, 0.5095], ["Sc", 0.0556, 0.9649, 0.5568], ["O", 0.557, 0.6152, 0.7418], ["O", 0.911, 0.5603, 0.4889], ["O", 0.0116, 0.0442, 0.9011], ["O", 0.3257, 0.2585, 0.4894], ["Sc", 0.9936, 0.9457, 0.653], ["O", 0.6974, 0.2686, 0.8776], ["Sc", 0.8348, 0.3623, 0.8979], ["Sc", 0.9134, 0.578, 0.6817], ["O", 0.2548, 0.4121, 0.7062], ["Sc", 0.7519, 0.7463, 0.7668], ["O", 0.7993, 0.1411, 0.794], ["O", 0.4266, 0.1464, 0.6979], ["O", 0.9944, 0.3489, 0.5646], ["O", 0.8842, 0.8607, 0.5515], ["O", 0.7947, 0.9714, 0.6491], ["Sc", 0.6173, 0.167, 0.81], ["Sn", 0.4135, 0.0448, 0.7491], ["O", 0.2565, 0.9418, 0.5456], ["O", 0.9475, 0.4344, 0.7143], ["O", 0.8807, 0.2691, 0.6321], ["O", 0.6859, 0.8903, 0.7237], ["O", 0.693, 0.0587, 0.9451], ["O", 0.7728, 0.472, 0.9484], ["Sn", 0.7437, 0.8185, 0.6715], ["O", 0.2346, 0.5057, 0.5256], ["Sc", 0.7699, 0.1298, 0.623], ["Sc", 0.5955, 0.1498, 0.9084], ["O", 0.3846, 0.4055, 0.9833], ["O", 0.2008, 0.5435, 0.6122], ["Sn", 0.129, 0.4004, 0.9079], ["O", 0.7488, 0.5057, 0.8674], ["Sc", 0.4482, 0.7224, 0.625], ["O", 0.3418, 0.3166, 0.6356], ["O", 0.1546, 0.1136, 0.466], ["O", 0.0982, 0.6639, 0.4591], ["Sn", 0.7632, 0.9712, 0.5192], ["Sn", 0.952, 0.8837, 0.9126], ["Sc", 0.5881, 0.2225, 0.6955], ["O", 0.778, 0.6707, 0.71], ["O", 0.6821, 0.6049, 0.4577], ["O", 0.1194, 0.871, 0.6095], ["O", 0.4389, 0.6893, 0.5645], ["O", 0.1974, 0.0958, 0.6423], ["O", 0.2951, 0.6962, 0.6645], ["O", 0.5982, 0.3414, 0.7944], ["O", 0.9087, 0.7719, 0.6474], ["O", 0.2372, 0.0948, 0.7382], ["O", 0.4744, 0.5458, 0.6443], ["Sc", 0.5918, 0.4139, 0.8526], ["Sn", 0.2868, 0.9936, 0.6056], ["O", 0.3967, 0.8707, 0.7512], ["O", 0.502, 0.2389, 0.9497], ["Sn", 0.4798, 0.2784, 0.5906], ["O", 0.0865, 0.6336, 0.6963], ["O", 0.104, 0.5116, 0.7973], ["O", 0.5488, 0.3947, 0.7085], ["O", 0.7499, 0.3661, 0.5547], ["Sc", 0.143, 0.6811, 0.9056], ["O", 0.0883, 0.2661, 0.6702], ["O", 0.7624, 0.4945, 0.6545], ["O", 0.7089, 0.7544, 0.9021], ["O", 0.1926, 0.8242, 0.9364], ["O", 0.765, 0.1778, 0.7003], ["O", 0.6114, 0.8894, 0.5244], ["O", 0.0346, 0.6767, 0.5527], ["O", 0.9061, 0.0754, 0.4996], ["O", 0.0351, 0.2637, 0.7594], ["O", 0.3791, 0.1271, 0.5739], ["O", 0.9928, 0.3079, 0.9368], ["Sc", 0.9497, 0.5267, 0.8305], ["O", 0.3519, 0.7381, 0.4895], ["O", 0.6164, 0.7252, 0.6473], ["O", 0.5259, 0.4942, 0.905], ["O", 0.6183, 0.79, 0.8095], ["O", 0.4235, 0.1372, 0.8013], ["O", 0.3193, 0.0323, 0.8959], ["Sc", 0.8841, 0.7035, 0.5866], ["Sc", 0.842, 0.4301, 0.6038], ["Sn", 0.9766, 0.8471, 0.814], ["O", 0.1318, 0.1302, 0.5555], ["Sn", 0.2762, 0.5443, 0.8204], ["O", 0.8548, 0.8904, 0.7705], ["O", 0.6006, 0.029, 0.8576], ["O", 0.0649, 0.8959, 0.4955], ["O", 0.8855, 0.6828, 0.8045], ["Sc", 0.6209, 0.5581, 0.6815], ["O", 0.926, 0.349, 0.8442], ["Sc", 0.3853, 0.5814, 0.521], ["O", 0.833, 0.8265, 0.4719], ["O", 0.9851, 0.7282, 0.9428], ["Sn", 0.9749, 0.7433, 0.4987]]}, "structure_after_r2scan": {"lattice_angstrom": [[11.336, 0.0, 0.0], [0.0, 11.336, 0.0], [0.0, 0.0, 32.096]], "sites_fractional": [["Ga", 0.0122, 0.0123, 0.4617], ["Ga", 0.2365, 0.2284, 0.4441], ["Ga", 0.9984, 0.5267, 0.4411], ["Ga", 0.2406, 0.7309, 0.4496], ["Ga", 0.511, 0.0263, 0.4519], ["Ga", 0.7324, 0.2173, 0.4427], ["Ga", 0.5398, 0.514, 0.4441], ["Ga", 0.7402, 0.7348, 0.4354], ["As", 0.1184, 0.3738, 0.4041], ["As", 0.3805, 0.1267, 0.3983], ["As", 0.1345, 0.8751, 0.4006], ["As", 0.379, 0.6158, 0.4012], ["As", 0.6265, 0.364, 0.397], ["As", 0.883, 0.1106, 0.4004], ["As", 0.6108, 0.8758, 0.4015], ["As", 0.8766, 0.6284, 0.3901], ["Ga", 0.9966, 0.247, 0.3562], ["Ga", 0.2534, 0.0008, 0.3556], ["Ga", 0.0086, 0.759, 0.3535], ["Ga", 0.2482, 0.4952, 0.3565], ["Ga", 0.4966, 0.2488, 0.353], ["Ga", 0.7471, 0.9942, 0.3564], ["Ga", 0.496, 0.7489, 0.3553], ["Ga", 0.748, 0.495, 0.353], ["As", 0.125, 0.125, 0.3091], ["As", 0.375, 0.375, 0.3091], ["As", 0.125, 0.625, 0.3091], ["As", 0.375, 0.875, 0.3091], ["As", 0.625, 0.125, 0.3091], ["As", 0.875, 0.375, 0.3091], ["As", 0.625, 0.625, 0.3091], ["As", 0.875, 0.875, 0.3091], ["Ga", 0.0, 0.0, 0.2649], ["Ga", 0.25, 0.25, 0.2649], ["Ga", 0.0, 0.5, 0.2649], ["Ga", 0.25, 0.75, 0.2649], ["Ga", 0.5, 0.0, 0.2649], ["Ga", 0.75, 0.25, 0.2649], ["Ga", 0.5, 0.5, 0.2649], ["Ga", 0.75, 0.75, 0.2649], ["As", 0.125, 0.375, 0.2208], ["As", 0.375, 0.125, 0.2208], ["As", 0.125, 0.875, 0.2208], ["As", 0.375, 0.625, 0.2208], ["As", 0.625, 0.375, 0.2208], ["As", 0.875, 0.125, 0.2208], ["As", 0.625, 0.875, 0.2208], ["As", 0.875, 0.625, 0.2208], ["Ga", 0.0, 0.25, 0.1766], ["Ga", 0.25, 0.0, 0.1766], ["Ga", 0.0, 0.75, 0.1766], ["Ga", 0.25, 0.5, 0.1766], ["Ga", 0.5, 0.25, 0.1766], ["Ga", 0.75, 0.0, 0.1766], ["Ga", 0.5, 0.75, 0.1766], ["Ga", 0.75, 0.5, 0.1766], ["As", 0.125, 0.125, 0.1325], ["As", 0.375, 0.375, 0.1325], ["As", 0.125, 0.625, 0.1325], ["As", 0.375, 0.875, 0.1325], ["As", 0.625, 0.125, 0.1325], ["As", 0.875, 0.375, 0.1325], ["As", 0.625, 0.625, 0.1325], ["As", 0.875, 0.875, 0.1325], ["Ga", 0.9952, 0.0033, 0.0866], ["Ga", 0.2422, 0.2592, 0.0899], ["Ga", 0.0, 0.4992, 0.0873], ["Ga", 0.2487, 0.7515, 0.0863], ["Ga", 0.5, 0.0005, 0.0873], ["Ga", 0.7531, 0.2492, 0.087], ["Ga", 0.4935, 0.5076, 0.0862], ["Ga", 0.7443, 0.7556, 0.0875], ["As", 0.1208, 0.3734, 0.0407], ["As", 0.3714, 0.1369, 0.0501], ["As", 0.1164, 0.8732, 0.0439], ["As", 0.3722, 0.6355, 0.0382], ["As", 0.6241, 0.3759, 0.0459], ["As", 0.8755, 0.1294, 0.0384], ["As", 0.6237, 0.8799, 0.0401], ["As", 0.873, 0.6281, 0.0455], ["Ga", 0.0274, 0.2253, 0.992], ["Ga", 0.2406, 0.0171, 0.0092], ["Ga", 0.9717, 0.7673, 0.9995], ["Ga", 0.258, 0.4887, 0.9973], ["Ga", 0.4754, 0.2729, 0.0053], ["Ga", 0.7596, 0.9921, 0.9939], ["Ga", 0.5194, 0.7444, 0.9919], ["Ga", 0.7359, 0.514, 0.0043], ["O", 0.9432, 0.0403, 0.7134], ["O", 0.4766, 0.2628, 0.8688], ["O", 0.1087, 0.8712, 0.6967], ["Sn", 0.4887, 0.437, 0.7677], ["O", 0.0236, 0.7674, 0.8698], ["Sc", 0.129, 0.6878, 0.6423], ["O", 0.2447, 0.653, 0.8606], ["Sc", 0.8535, 0.2319, 0.5333], ["O", 0.4191, 0.8783, 0.6075], ["O", 0.6517, 0.0947, 0.469], ["Sc", 0.4071, 0.3571, 0.9219], ["O", 0.9602, 0.5463, 0.6195], ["Sc", 0.0946, 0.4089, 0.7428], ["O", 0.7505, 0.0996, 0.561], ["O", 0.0192, 0.496, 0.8875], ["O", 0.7956, 0.3235, 0.4805], ["O", 0.6328, 0.6274, 0.98], ["Sc", 0.4313, 0.8438, 0.5361], ["O", 0.1294, 0.21, 0.8598], ["O", 0.3646, 0.954, 0.9818], ["O", 0.0215, 0.0144, 0.8048], ["O", 0.4897, 0.7789, 0.9357], ["O", 0.8752, 0.887, 0.9756], ["O", 0.1941, 0.5001, 0.9442], ["Sn", 0.1568, 0.0972, 0.911], ["Sn", 0.6735, 0.5883, 0.9193], ["Sc", 0.2463, 0.1956, 0.6858], ["Sc", 0.4592, 0.7094, 0.7817], ["Sc", 0.9226, 0.2447, 0.7003], ["Sc", 0.2021, 0.7315, 0.7283], ["O", 0.2552, 0.2467, 0.9257], ["Sn", 0.7689, 0.0242, 0.743], ["Sn", 0.3076, 0.4534, 0.6562], ["Sn", 0.2722, 0.0918, 0.5197], ["O", 0.5856, 0.0793, 0.7528], ["Sn", 0.3394, 0.8659, 0.9304], ["O", 0.5357, 0.4766, 0.5008], ["Sc", 0.0923, 0.4927, 0.5658], ["Sc", 0.3212, 0.2418, 0.8362], ["O", 0.3313, 0.369, 0.789], ["O", 0.4027, 0.9864, 0.4914], ["O", 0.2785, 0.4042, 0.868], ["O", 0.3041, 0.6261, 0.7666], ["O", 0.1034, 0.814, 0.7753], ["O", 0.5931, 0.1838, 0.6346], ["O", 0.8397, 0.9071, 0.8604], ["Sn", 0.6698, 0.867, 0.8628], ["O", 0.1324, 0.1037, 0.9765], ["O", 0.4659, 0.542, 0.819], ["O", 0.7699, 0.5834, 0.5606], ["Sc", 0.9588, 0.1886, 0.8127], ["Sn", 0.0838, 0.9779, 0.7472], ["O", 0.9571, 0.0458, 0.608], ["Sc", 0.0478, 0.196, 0.6104], ["Sn", 0.7297, 0.4853, 0.5102], ["Sc", 0.0465, 0.9477, 0.5592], ["O", 0.5622, 0.6023, 0.7462], ["O", 0.9045, 0.5512, 0.489], ["O", 0.0109, 0.0079, 0.9074], ["O", 0.3167, 0.2435, 0.4928], ["Sc", 0.9825, 0.9311, 0.6552], ["O", 0.709, 0.2709, 0.8864], ["Sc", 0.8518, 0.3668, 0.9017], ["Sc", 0.9077, 0.5664, 0.6825], ["O", 0.2449, 0.3861, 0.708], ["Sc", 0.7419, 0.7304, 0.7691], ["O", 0.7857, 0.1281, 0.7943], ["O", 0.4151, 0.127, 0.6995], ["O", 0.9865, 0.335, 0.5671], ["O", 0.8778, 0.8489, 0.5541], ["O", 0.7841, 0.9551, 0.6521], ["Sc", 0.6028, 0.152, 0.8106], ["Sn", 0.4015, 0.0282, 0.7509], ["O", 0.2487, 0.9233, 0.5472], ["O", 0.9382, 0.4207, 0.7143], ["O", 0.8683, 0.2534, 0.6334], ["O", 0.675, 0.8735, 0.726], ["O", 0.7, 0.0407, 0.9454], ["O", 0.7816, 0.4717, 0.9509], ["Sn", 0.7346, 0.8017, 0.674], ["O", 0.2289, 0.4925, 0.5313], ["Sc", 0.7593, 0.1127, 0.6246], ["Sc", 0.6071, 0.1445, 0.9114], ["O", 0.3862, 0.3969, 0.9844], ["O", 0.1969, 0.5316, 0.6177], ["Sn", 0.1343, 0.3674, 0.9046], ["O", 0.7559, 0.5059, 0.8693], ["Sc", 0.436, 0.7113, 0.6289], ["O", 0.3364, 0.2902, 0.6369], ["O", 0.1495, 0.0999, 0.4665], ["O", 0.0944, 0.6546, 0.4603], ["Sn", 0.758, 0.9568, 0.5211], ["Sn", 0.9276, 0.8559, 0.9142], ["Sc", 0.5752, 0.2061, 0.6962], ["O", 0.773, 0.6567, 0.7119], ["O", 0.6764, 0.5988, 0.4593], ["O", 0.1092, 0.8572, 0.6118], ["O", 0.4307, 0.6761, 0.568], ["O", 0.1875, 0.0762, 0.6435], ["O", 0.2853, 0.7127, 0.6674], ["O", 0.6015, 0.3308, 0.7981], ["O", 0.8993, 0.756, 0.6492], ["O", 0.2259, 0.0777, 0.74], ["O", 0.4567, 0.5365, 0.6514], ["Sc", 0.6075, 0.3982, 0.857], ["Sn", 0.278, 0.9753, 0.6069], ["O", 0.3832, 0.8554, 0.7542], ["O", 0.5108, 0.2323, 0.952], ["Sn", 0.4714, 0.2561, 0.5903], ["O", 0.0826, 0.6201, 0.6991], ["O", 0.0999, 0.4926, 0.7986], ["O", 0.5417, 0.3795, 0.712], ["O", 0.7423, 0.3558, 0.5558], ["Sc", 0.1316, 0.6527, 0.9079], ["O", 0.077, 0.2476, 0.6706], ["O", 0.7534, 0.4824, 0.6559], ["O", 0.7245, 0.7526, 0.9054], ["O", 0.2079, 0.7683, 0.9444], ["O", 0.7512, 0.1624, 0.7013], ["O", 0.6045, 0.8789, 0.525], ["O", 0.0285, 0.6639, 0.5537], ["O", 0.8964, 0.0648, 0.5007], ["O", 0.0217, 0.2502, 0.7595], ["O", 0.369, 0.1086, 0.5749], ["O", 0.9964, 0.2888, 0.9383], ["Sc", 0.944, 0.5153, 0.8312], ["O", 0.3463, 0.7224, 0.4927], ["O", 0.6043, 0.7101, 0.6513], ["O", 0.5343, 0.4849, 0.9068], ["O", 0.61, 0.7791, 0.8137], ["O", 0.4132, 0.1223, 0.8031], ["O", 0.2915, 0.9965, 0.893], ["Sc", 0.879, 0.6899, 0.588], ["Sc", 0.8337, 0.4156, 0.6056], ["Sn", 0.9673, 0.8353, 0.8162], ["O", 0.1222, 0.112, 0.5568], ["Sn", 0.2725, 0.5283, 0.8205], ["O", 0.8445, 0.8781, 0.7726], ["O", 0.5977, 0.0239, 0.8602], ["O", 0.0569, 0.8842, 0.4965], ["O", 0.8772, 0.6703, 0.8046], ["Sc", 0.6137, 0.5443, 0.6847], ["O", 0.9088, 0.3411, 0.8408], ["Sc", 0.3801, 0.5661, 0.5248], ["O", 0.8264, 0.8166, 0.4748], ["O", 0.9816, 0.7092, 0.9464], ["Sn", 0.9687, 0.7299, 0.4997]]}, "definitions": "The barrier for holes is the channel's valence edge less the insulator's, and that for electrons is the insulator's conduction edge less the channel's. By our own rule, the glass's valence edge passes over one filled level for every 20 anions, which in oxides usually puts it 0.2 to 0.7 eV under the highest, and with nitrogen can put it further. Its conduction edge passes over up to as many empty levels that are spread over fewer than ten atoms.", "notes_on_the_results": {"why_null": "Most of this design's stacks have no gap, so charge can cross their interfaces and pin the line-up. The mean barriers are left null, as are those of each stack with no gap."}, "run_times": ["r²SCAN and HSE06 on the channel's crystal in our DFT code (8 atoms): 46 s on 16 vCPUs (Intel Xeon).", "melt, quench and vibrations of the glass with PET-MAD, 6 runs (108 atoms): 2,103 to 2,204 s each on 4 vCPUs (AMD EPYC).", "r²SCAN relaxation of the glass in our DFT code, 6 runs (108 atoms): 97 to 537 s each on 16 vCPUs (AMD EPYC).", "levels of the glass in our DFT code, once with HSE06 and twice with dielectric-dependent PBE0, 6 runs (108 atoms): 332 to 601 s each on 16 vCPUs (AMD EPYC, Intel Xeon).", "melt and quench of the insulator on the channel with PET-MAD, 10 runs (235 atoms): 562 to 1,365 s each on 16 vCPUs (AMD EPYC, Intel Xeon).", "r²SCAN relaxation of the stack in our DFT code, 10 runs (235 atoms): 255 to 679 s each on 16 vCPUs (AMD EPYC, Intel Xeon)."]}